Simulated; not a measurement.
{"material": "amorphous SiO₂/largely crystalline HfO₂ with an oxide layer of 75% Gd and 25% Lu", "family": "dipole layers between amorphous silica and largely crystalline hafnia", "design": {"dopant": "Gd", "codopant": "Lu", "share": 25}, "added_cations_1e14_per_cm2": {"Gd": 5.44, "Lu": 1.81}, "method": "Learned potentials made this structure. NEP89 quenched the two films, and PET-MAD relaxed them, and then, with every mass set to 25 u, melted the middle of the stack at 5000 K, held it at 3200 K for 4.5 ps, cooled it to 1400 K in 9 ps and then to 100 K, and relaxed it. r²SCAN in VASP at 420 eV (PAW, Γ point, dipole correction) then relaxed it for up to 12 steps, towards 0.12 eV/Å. Atoms tagged 0 stayed where the potentials put them, and those tagged 2 moved as one body. A threshold shift is the vacuum step of a blank, which is the same stack with a layer of HfO₂, less this stack's. The learned potential is poor for open 4f shells, so it melted Y in place of Gd, and only the DFT relaxation tells the two apart. There Gd is trivalent, with its 4f electrons held in the core, so their levels are left out of the gap. Our DFT code has no PAW file of Eu, Gd or Yb with 4f in the core, so VASP calculated these cells. The undoped ones are our DFT code's.", "check_against_measurements": "This method missed its check: for six elements, differences between mean shifts were 0.32 V off, where 0.25 was allowed and predicting no change gives 0.44. That supports a large change's direction, and not its size. The other quantities are unchecked. Measured with Gd alone, in other stacks: about −0.35 V from a cap of unknown dose, though +0.11 V without the gate's silicon overlayer (Caraveo-Frescas et al., Applied Physics Letters, 2012). No measured shift was compared for Lu.", "limits": "There is no silicon channel, gate metal or fixed charge, and the layer was put at the interface by hand. The potentials have no explicit long-range electrostatics. PET-MAD's energies favour large dipoles more than r²SCAN's do, so it probably exaggerates differences between layers. The slab's free faces can set its gap. The melt's height is fixed by an assumed volume for each oxide, which the added thickness mostly repeats.", "note": "This is one small glass. Its step scatters from glass to glass by 0.6 to 1.2 V, depending on the layer, so only the mean of many is a prediction. A state's shares are of its weight inside VASP's PAW spheres, and another division would give other shares.", "zero_of_the_shifts": "The blank only adds HfO₂ to HfO₂, which should shift nothing, yet its vacuum step lies 0.26 ± 0.05 V from that of the stack with no layer, for an unknown cause. So the zero of these shifts is unsure by about that much, and those from the blank were mostly more negative than the measured ones.", "threshold_shift_of_all_cells_V": {"mean": -0.464, "standard_error": 0.085, "cells": 128, "mean_from_the_stack_with_no_layer": -0.2}, "r2SCAN": {"vacuum_step_hafnia_less_silica_eV": -0.611, "slab_gap_eV": 4.327, "highest_filled_state_shares": {"O": 0.94, "Si": 0.0, "Hf": 0.06, "Gd": 0.0, "Lu": 0.0}, "lowest_empty_state_shares": {"O": 0.3, "Si": 0.08, "Hf": 0.26, "Gd": 0.24, "Lu": 0.12}, "threshold_shift_V": -0.405, "largest_force_left_eV_per_angstrom": 0.458, "dopants": {"Gd": {"effective_coordination_number": 5.85, "oxygen_bond_angstrom": 2.324, "share_of_its_oxygens_on_Si": 0.43, "share_of_its_oxygens_on_Hf": 0.68}, "Lu": {"effective_coordination_number": 4.93, "oxygen_bond_angstrom": 2.214, "share_of_its_oxygens_on_Si": 0.4, "share_of_its_oxygens_on_Hf": 0.7}}, "Si_O_Si_bridges": 41, "oxygens_on_one_Si": 14, "O_O_bonds": 0}, "structure_from_the_learned_potentials": {"cell_angstrom": [10.5, 10.5, 29.0], "elements": "O Si O O O Si Si Si Si O O Si O O O O Si O O O O O O Si O Si O O O O O Si O O O O Si O O Si O O Si O Si Si O O O Si Si Si Si O Si Si O Si O O O Si Si O O O O O O O O O O Hf O O O Hf Hf Hf O O O Hf O O O O Hf Hf Hf Hf O Hf Hf O O O O O Hf Hf O O O Hf Hf Hf O O O O O O O Hf O O O O O O O Hf O O Hf Hf Hf O O Hf O O O O Hf O O O O O O Hf O Gd O O O O Gd O O O Lu Gd Gd O O Gd O Lu O Gd", "tags": "10011101111111000001100011010111011110101011100001010001110100000111000122221112212121111111212211222121222122221112111221121212211122112211221211111111111111111111", "positions_angstrom": [[9.846, 8.166, 17.131], [4.524, 10.298, 5.812], [1.972, 4.996, 6.358], [3.062, 0.094, 9.599], [5.187, 7.366, 11.903], [6.636, 6.627, 11.577], [3.104, 3.962, 6.928], [9.242, 7.933, 12.001], [3.283, 2.947, 12.405], [1.133, 8.765, 9.791], [6.903, 5.88, 10.163], [1.725, 5.351, 16.262], [3.577, 1.305, 12.587], [7.505, 3.304, 10.606], [4.598, 0.019, 7.45], [3.506, 0.895, 5.149], [0.924, 6.164, 6.823], [7.426, 4.479, 6.205], [9.435, 8.549, 8.522], [7.643, 7.889, 11.748], [9.586, 9.496, 12.05], [1.912, 10.171, 6.754], [0.801, 6.593, 8.393], [9.848, 1.529, 6.156], [9.852, 7.185, 13.277], [7.971, 4.529, 13.509], [3.828, 8.836, 5.588], [9.226, 1.652, 11.963], [4.62, 3.964, 6.261], [5.402, 5.592, 18.028], [3.473, 6.271, 10.344], [0.061, 7.689, 9.303], [3.237, 8.404, 8.107], [4.306, 3.582, 13.518], [3.038, 8.875, 11.517], [5.539, 3.758, 15.889], [2.025, 9.836, 10.556], [7.57, 10.186, 7.405], [9.522, 4.392, 13.026], [2.565, 8.672, 6.632], [2.997, 4.581, 15.62], [9.697, 3.078, 6.563], [7.636, 2.226, 11.839], [1.786, 3.447, 12.826], [3.567, 7.25, 11.607], [2.15, 1.126, 6.032], [9.974, 0.565, 7.47], [9.91, 5.659, 6.44], [6.497, 2.114, 6.792], [2.912, 4.747, 9.969], [7.138, 0.727, 6.222], [9.817, 0.345, 11.192], [8.919, 4.444, 6.911], [8.658, 4.427, 8.53], [4.135, 9.626, 8.735], [7.303, 4.447, 9.466], [5.249, 9.307, 9.821], [4.437, 4.4, 14.892], [6.092, 4.233, 8.408], [0.966, 0.425, 11.159], [2.488, 2.455, 6.928], [8.942, 10.105, 8.288], [6.124, 3.7, 6.864], [1.508, 7.546, 6.149], [8.492, 1.073, 5.377], [3.644, 3.598, 10.936], [9.003, 0.237, 9.793], [9.976, 7.094, 10.737], [3.309, 4.565, 8.394], [6.03, 0.002, 5.276], [0.724, 1.404, 5.299], [1.373, 4.791, 10.385], [3.6, 2.647, 22.033], [5.35, 3.764, 22.314], [0.104, 5.174, 21.832], [5.344, 5.135, 23.783], [3.32, 6.681, 19.126], [7.075, 10.34, 19.667], [6.997, 4.982, 19.488], [7.103, 1.181, 23.424], [7.101, 10.424, 21.842], [5.41, 1.034, 19.134], [1.849, 10.385, 23.796], [5.513, 2.272, 17.384], [7.098, 7.898, 22.025], [5.304, 9.15, 20.226], [2.234, 1.425, 19.563], [1.985, 6.948, 16.333], [5.012, 7.678, 18.661], [3.629, 0.008, 19.74], [0.173, 4.759, 19.587], [3.433, 0.563, 14.652], [3.589, 5.175, 21.833], [8.722, 2.154, 17.764], [8.854, 3.763, 22.317], [8.847, 5.137, 23.784], [2.408, 9.521, 15.057], [7.168, 3.363, 18.094], [8.856, 10.385, 23.794], [5.351, 10.386, 23.797], [5.348, 9.016, 22.324], [3.646, 4.706, 19.326], [3.598, 10.423, 21.84], [7.428, 7.716, 15.5], [0.103, 2.648, 22.035], [3.594, 6.426, 23.418], [1.851, 3.765, 22.321], [0.35, 0.659, 19.816], [0.102, 10.425, 21.836], [0.097, 7.899, 22.028], [5.354, 2.328, 23.844], [1.843, 7.578, 23.848], [8.805, 4.255, 20.148], [8.093, 5.952, 17.599], [5.338, 4.056, 20.196], [3.602, 1.178, 23.424], [9.998, 2.435, 16.285], [0.001, 2.678, 18.888], [6.822, 6.95, 19.611], [1.853, 2.327, 23.851], [5.349, 7.575, 23.846], [6.983, 9.038, 18.11], [3.761, 3.128, 18.008], [7.096, 6.428, 23.413], [8.692, 1.038, 19.48], [7.093, 5.174, 21.828], [6.452, 6.034, 16.228], [8.849, 9.016, 22.32], [0.103, 1.176, 23.424], [2.027, 1.884, 15.255], [3.579, 9.234, 18.228], [8.652, 7.666, 18.653], [7.105, 2.649, 22.03], [8.844, 7.578, 23.845], [10.413, 6.702, 19.238], [1.937, 4.107, 20.235], [1.847, 9.016, 22.321], [3.596, 7.898, 22.034], [0.59, 0.035, 18.012], [1.424, 4.682, 17.722], [1.847, 5.136, 23.795], [8.852, 2.328, 23.851], [8.744, 9.054, 20.169], [0.097, 6.43, 23.418], [7.418, 3.016, 13.258], [1.666, 2.238, 17.452], [7.944, 5.063, 15.034], [5.116, 7.789, 16.597], [1.756, 9.414, 20.191], [4.722, 0.842, 16.169], [1.444, 8.343, 18.163], [0.506, 5.071, 15.21], [2.716, 6.714, 12.877], [5.006, 5.911, 14.708], [6.357, 9.572, 16.064], [0.791, 5.477, 12.294], [3.582, 7.764, 14.852], [7.016, 5.539, 12.683], [7.279, 0.986, 16.941], [0.249, 2.9, 14.354], [4.953, 9.59, 14.018], [5.14, 10.131, 11.818], [6.639, 1.005, 11.72], [9.442, 6.838, 15.469]]}, "structure_after_r2SCAN": {"cell_angstrom": [10.5, 10.5, 29.0], "elements": "O Si O O O Si Si Si Si O O Si O O O O Si O O O O O O Si O Si O O O O O Si O O O O Si O O Si O O Si O Si Si O O O Si Si Si Si O Si Si O Si O O O Si Si O O O O O O O O O O Hf O O O Hf Hf Hf O O O Hf O O O O Hf Hf Hf Hf O Hf Hf O O O O O Hf Hf O O O Hf Hf Hf O O O O O O O Hf O O O O O O O Hf O O Hf Hf Hf O O Hf O O O O Hf O O O O O O Hf O Gd O O O O Gd O O O Lu Gd Gd O O Gd O Lu O Gd", "tags": "10011101111111000001100011010111011110101011100001010001110100000111000122221112212121111111212211222121222122221112111221121212211122112211221211111111111111111111", "positions_angstrom": [[9.74, 8.238, 16.949], [4.524, 10.298, 5.812], [1.972, 4.996, 6.358], [3.049, 0.091, 9.575], [5.167, 7.374, 11.846], [6.596, 6.601, 11.542], [3.104, 3.962, 6.928], [9.223, 7.91, 11.97], [3.242, 2.86, 12.269], [1.122, 8.762, 9.797], [6.928, 5.888, 10.122], [1.616, 5.249, 15.945], [3.572, 1.222, 12.43], [7.484, 3.265, 10.574], [4.598, 0.019, 7.45], [3.506, 0.895, 5.149], [0.924, 6.164, 6.823], [7.426, 4.479, 6.205], [9.435, 8.549, 8.522], [7.623, 7.835, 11.773], [9.545, 9.481, 12.019], [1.912, 10.171, 6.754], [0.801, 6.593, 8.393], [9.848, 1.529, 6.156], [9.866, 7.175, 13.227], [7.882, 4.467, 13.389], [3.828, 8.836, 5.588], [9.22, 1.624, 11.974], [4.62, 3.964, 6.261], [5.392, 5.578, 17.804], [3.499, 6.252, 10.283], [0.058, 7.684, 9.298], [3.237, 8.404, 8.107], [4.249, 3.491, 13.391], [3.038, 8.86, 11.478], [5.516, 3.681, 15.712], [2.022, 9.836, 10.547], [7.57, 10.186, 7.405], [9.374, 4.348, 12.774], [2.565, 8.672, 6.632], [2.976, 4.506, 15.494], [9.697, 3.078, 6.563], [7.61, 2.182, 11.796], [1.73, 3.314, 12.64], [3.556, 7.234, 11.536], [2.15, 1.126, 6.032], [9.974, 0.565, 7.47], [9.91, 5.659, 6.44], [6.497, 2.114, 6.792], [2.898, 4.736, 9.944], [7.138, 0.727, 6.222], [9.809, 0.323, 11.174], [8.919, 4.444, 6.911], [8.658, 4.427, 8.53], [4.135, 9.626, 8.735], [7.304, 4.438, 9.458], [5.253, 9.288, 9.802], [4.406, 4.33, 14.745], [6.092, 4.233, 8.408], [0.954, 0.412, 11.166], [2.488, 2.455, 6.928], [8.942, 10.105, 8.288], [6.124, 3.7, 6.864], [1.508, 7.546, 6.149], [8.492, 1.073, 5.377], [3.645, 3.546, 10.835], [8.995, 0.258, 9.78], [9.938, 7.088, 10.7], [3.309, 4.565, 8.394], [6.03, 0.002, 5.276], [0.724, 1.404, 5.299], [1.365, 4.803, 10.341], [3.574, 2.627, 21.744], [5.324, 3.744, 22.025], [0.077, 5.154, 21.543], [5.317, 5.115, 23.494], [3.287, 6.647, 18.848], [7.026, 10.329, 19.408], [6.977, 4.959, 19.239], [7.076, 1.161, 23.134], [7.074, 10.404, 21.552], [5.363, 1.015, 18.934], [1.823, 10.364, 23.506], [5.464, 2.253, 17.213], [7.071, 7.878, 21.735], [5.265, 9.125, 19.959], [2.199, 1.395, 19.3], [1.781, 6.865, 16.025], [4.977, 7.666, 18.434], [3.582, -0.016, 19.476], [0.129, 4.739, 19.301], [3.379, 0.529, 14.516], [3.562, 5.155, 21.543], [8.674, 2.115, 17.517], [8.827, 3.742, 22.028], [8.82, 5.117, 23.495], [2.375, 9.492, 14.976], [7.139, 3.326, 17.87], [8.829, 10.365, 23.504], [5.324, 10.365, 23.508], [5.321, 8.995, 22.035], [3.645, 4.699, 19.138], [3.571, 10.403, 21.551], [7.391, 7.693, 15.271], [0.076, 2.628, 21.746], [3.567, 6.406, 23.128], [1.824, 3.745, 22.031], [0.296, 0.653, 19.548], [0.076, 10.405, 21.547], [0.07, 7.879, 21.738], [5.328, 2.308, 23.554], [1.816, 7.558, 23.558], [8.777, 4.241, 19.878], [8.073, 5.945, 17.371], [5.338, 4.017, 19.938], [3.575, 1.158, 23.134], [9.927, 2.383, 16.033], [-0.059, 2.629, 18.652], [6.786, 6.925, 19.372], [1.827, 2.307, 23.562], [5.322, 7.555, 23.556], [6.918, 9.008, 17.879], [3.73, 3.154, 17.81], [7.069, 6.408, 23.124], [8.642, 1.002, 19.216], [7.067, 5.154, 21.539], [6.42, 6.026, 16.028], [8.822, 8.996, 22.031], [0.076, 1.156, 23.135], [1.952, 1.812, 14.981], [3.561, 9.202, 17.974], [8.595, 7.656, 18.451], [7.078, 2.629, 21.741], [8.817, 7.558, 23.555], [10.36, 6.681, 18.976], [1.896, 4.105, 19.935], [1.82, 8.996, 22.032], [3.569, 7.878, 21.744], [0.548, 0.031, 17.754], [1.172, 4.626, 17.379], [1.821, 5.116, 23.505], [8.825, 2.308, 23.561], [8.709, 9.048, 19.912], [0.07, 6.41, 23.128], [7.345, 2.926, 13.228], [1.631, 2.227, 17.196], [7.903, 5.017, 14.902], [5.112, 7.763, 16.387], [1.73, 9.4, 19.926], [4.62, 0.837, 16.044], [1.373, 8.328, 17.917], [0.509, 4.935, 14.791], [2.698, 6.682, 12.787], [4.962, 5.842, 14.55], [6.346, 9.528, 15.854], [0.75, 5.424, 12.297], [3.532, 7.717, 14.721], [6.856, 5.437, 12.601], [7.213, 0.941, 16.738], [0.087, 2.658, 14.026], [4.937, 9.588, 13.912], [5.136, 10.105, 11.771], [6.674, 0.918, 11.651], [9.437, 6.759, 15.386]]}, "run_times": ["melt and quench of 2 cells with the learned potential PET-MAD, 64 runs (164 atoms): 1,991 to 5,593 s each on 4 vCPUs (AMD EPYC, Intel Xeon).", "r²SCAN relaxation in VASP, 128 runs (164 atoms): 2,190 to 6,919 s each on 16 vCPUs (AMD EPYC, Intel Xeon).", "a step, with no result as it stopped with an error, 8 runs: 3,705 to 4,633 s each on 16 vCPUs (AMD EPYC, Intel Xeon)."]}